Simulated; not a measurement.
{"formula": "TiWO4", "space_group": "P2/m", "property": "surface energy and band edges", "of": {"face": "(0 0 1)", "terminations": ["O, with Ti at 0.91 Å, O at 1.83 Å, O at 2.26 Å, Ti at 3.16 Å, O at 4.10 Å, O at 4.54 Å and W at 5.51 Å beneath it as cut", "O, with Ti at 0.90 Å, O at 1.83 Å, O at 2.28 Å and W at 3.25 Å beneath it as cut"]}, "method": {"name": "r²SCAN+U (U = 1.4 eV on Ti and 3 eV on W) on a slab, with HSE06 for the band edges that are marked so", "program": "dft", "known_error": "Magnets with a gap are untested, and on ten faces of other crystals ionisation energies were on average 0.8 eV too low in r²SCAN and 0.4 eV off in HSE06, and up to 1.7 and 1.1 too low. No slab in those tests had a U."}, "notes": ["Those differ slightly, which adds to the error of any difference between the runs, and can by itself fail a check.", "The slab was started in the crystal's magnetic order, and no other was tried at the face.", "The moments are sizes, for each element's outermost atoms, however deep those lie. Each is within a sphere whose radius is about 0.4 of its atom's shortest bond, so a change in that bond at the face changes the value by that alone.", "The cut breaks 14.2 Ti–O (2.00 to 2.01 Å) bonds per nm², for the two new faces together.", "The slab's two sides differ, so its energy and stress are their means, and any pair of numbers is in the order of the terminations.", "In the slab's middle, the orbitals that have a U started from the crystal's own filling. Near its faces they went on from a thinner slab's, which had started from that too. The free atoms were slightly shaken. The outer ions' other fillings weren't searched, and one may lie lower.", "The slab is bare and stoichiometric. A learned potential (PET-OMat) chose its cut and starting positions, from which r²SCAN+U relaxed it, with its middle held. A reconstruction may have been missed.", "The values leave out spin–orbit coupling.", "The remaining notes are on the crystal's structure and ground state.", "The gap in r²SCAN+U may be too narrow, but a U on Mo or W can also open a gap in a crystal that is really a metal.", "The magnetic orders were compared without spin–orbit coupling, which is strong on W, and can change which is lowest.", "r²SCAN+U can choose the wrong magnetic order, or give one to a crystal that really has none."], "caution": "Some of these results are doubtful; see the notes after them.", "values": {"mean_surface_energy_J_per_m2": 1.01, "ionisation_energy_eV": [6.04, 6.03], "electron_affinity_eV": [5.24, 5.23], "ionisation_energy_hse06_eV": [5.74, 5.67], "electron_affinity_hse06_eV": [5.13, 5.06], "mean_tensile_surface_stress_averaged_over_directions_N_per_m": 0.1, "outer_atoms_move_out_from_slab_middle_A": [{"O": 0.03}, {"O": 0.05}], "moment_within_spheres_of_topmost_atoms_μB": [{"W": 0.85}, {"W": 0.82}], "their_moment_within_spheres_in_the_crystal_μB": [{"W": 0.85}, {"W": 0.85}]}, "structure": {"cell": {"a": 4.703, "b": 2.992, "c": 14.124, "beta": 90.36}, "sites": [["Ti", "1a", 0, 0, 0], ["Ti", "2n", 0.4983, 0.5, 0.1593], ["W", "1h", 0.5, 0.5, 0.5], ["W", "2m", -0.0026, 0, 0.3257], ["O", "2m", 0.2824, 0, 0.4298], ["O", "2m", 0.304, 0, 0.7746], ["O", "2m", 0.315, 0, 0.0956], ["O", "2n", 0.1849, 0.5, 0.9354], ["O", "2n", 0.2157, 0.5, 0.6033], ["O", "2n", 0.212, 0.5, 0.2569]], "relaxed_in": "r²SCAN+U (U = 1.4 eV on Ti and 3 eV on W)", "starting_structure": "a calculated one from the Materials Project", "slab": {"atoms": 72, "thickness_A": 28.2, "surface_cell": {"a": 5.57, "b": 5.57, "gamma": 115.1}}}, "ground_state": {"method": "r²SCAN+U", "program": "dft", "energy_above_hull_meV_per_atom": 13, "magnetic_order": "antiferromagnetic"}, "notes_on_the_results": {"notes": ["In HSE06 the crystal and the slab may have their open shells in different states, so its band edges are less sure.", "The remaining notes are on the crystal's structure and ground state.", "In its magnetic order, a distortion shifts atoms by up to 0.01 Å, which is averaged out in the structure that is given.", "A U works against bonds between atoms of Mo or W, and favours moments in their place. In this crystal, atoms of Mo or W have moments, and their polyhedra share edges or faces. Not all such neighbours really bond. But if these do, their moments, their couplings and the gap may be false, and a form with shorter bonds may be more stable. An oxide may also seem much more stable than it is: of 36 with such moments, the U lowered the energy above the hull in 28, and by over 100 meV per atom in 11."]}, "run_times": {"this_property": ["The learned potential PET-OMat, first guess at the structure, which DFT may not use (36 atoms): 10 s on 4 vCPUs (AMD EPYC).", "The learned potential PET-OMat, screening and relaxations of candidate slabs, 6 runs: from 12 s (at most 96 atoms) to 23 min (at most 200 atoms, 12 faces) on 16 vCPUs (AMD EPYC), summing to 36 min.", "r²SCAN+U single point, 11 runs (spin-polarised): from 19 s (36 atoms, 9 k-points, cell with vacuum) to 16 min (144 atoms, 10 k-points, cell with vacuum) on 16 vCPUs, summing to 39 min.", "r²SCAN+U single point (180 atoms, 10 k-points, spin-polarised, cell with vacuum): 21 min on 32 vCPUs (AMD EPYC).", "r²SCAN+U relaxation in a fixed cell, 8 runs (spin-polarised): from 71 s (36 atoms, 16 k-points, cell with vacuum, 7 steps) to 55 min (144 atoms, 8 k-points, cell with vacuum, 22 steps) on 16 vCPUs, summing to 1.8 h.", "r²SCAN+U single point with band energies, 4 runs (spin-polarised): from 18 s (36 atoms, 24 k-points, bands at 1 k-point) to 21 min (180 atoms, 10 k-points, bands at 22 k-points, cell with vacuum) on 16 vCPUs (AMD EPYC), summing to 26 min.", "HSE06 single point with band energies (36 atoms, 24 k-points, bands at 2 k-points, spin-polarised): 3.0 min on 16 vCPUs (AMD EPYC).", "PBEsol+U single point, 2 runs (36 atoms, 9 k-points, spin-polarised): 16 to 17 s each on 4 vCPUs (AMD EPYC).", "PBEsol+U search for the lowest filling of the orbitals (36 atoms, 9 k-points, spin-polarised, light settings): 3.7 min on 4 vCPUs (AMD EPYC).", "HSE06 single point with band energies (36 atoms, 24 k-points, bands at 2 k-points, spin-polarised): 20 min on 16 vCPUs (AMD EPYC).", "HSE06 single point (36 atoms, 9 k-points, spin-polarised, cell with vacuum): 21 min on 16 vCPUs (AMD EPYC).", "HSE06 single point, with its SCF unconverged, 2 runs (108 atoms, 6 k-points, spin-polarised, cell with vacuum): 23 to 84 min each on 32 vCPUs (AMD EPYC).", "Together these used 136 vCPU-hours.", "These runs were for 3 cuts of its faces together."]}}